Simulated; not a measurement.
{"subject": "Diffusion of one V adatom on Si(111), with one F on each top Si atom", "series": ["Adatoms on Si(111), with one F on each top Si atom, in which the adatom changes"], "substrate": "The cell has F₉H₉Si₅₄ and one adatom, in 11.53 × 11.53 Å at 120°, and is 25.6 Å high. The slab was cut from the bulk crystal, with 3 bilayers and an H-capped back. The lowest bilayer and its H are held. Its lattice constants are r²SCAN+rVV10's. The full, ordered layer is an idealised ending. The clean slab was relaxed in each semilocal method, also from one random shake, which found nothing lower by over 0.02 eV.", "method": {"r²SCAN+rVV10": "Plane-wave PAW in the DFT code, with a cutoff of 570 eV (the middle of a smooth one), 2 × 2 k-points centred on Γ, Gaussian smearing of 0.01 eV extrapolated to zero, and a dipole correction. Spin is collinear, with a free moment. Each site and saddle is converged to 0.03 eV/Å on DFT's own forces, and each saddle's DFT curvature along its path is negative or nearly zero, unless a doubt says otherwise. Forces had an SCF tolerance of 1e-6 eV an atom, which is looser than the default. Each energy had the default, and the program's search for lower electronic states.", "rev-vdW-DF2": "Converged in the same way in the same cell, with a cutoff of 510 eV. r²SCAN+rVV10's points didn't give its barriers, so it had a search of its own, from those paths.", "PBEsol": "Converged in the same way in the same cell, with a cutoff of 510 eV. Its points began at r²SCAN+rVV10's, and it had no search of its own for other sites or paths.", "HSE06+D3(BJ)": "Single points on r²SCAN+rVV10's structures, at 510 eV, with the search for lower electronic states. D3 has its published weights, under which its coefficients can jump along a path, so the barriers are HSE06's without it. Only each route's highest saddle was repeated.", "search": "The learned potential PET-OMat-S v1.0.0, corrected to this case's 59 r²SCAN+rVV10 points, proposed the structures. From 8 unlike places it found 3 sites and traced 5 paths between sites. Exchange with the surface's atoms isn't covered. Every energy here is DFT's, but which sites a saddle joins, and the stability of each point in other directions, rest on that corrected potential. Two uncorrected potentials also relaxed starts on and between the surface's caps. DFT tried 4 proposals of theirs, which gave no site under the lowest until then. Routes that stop at a minimum beneath the surface weren't sought.", "left_out": "The energies have no zero-point or thermal part, and no spin–orbit coupling. The cell is neutral, and the surface has no defects but those named."}, "known_errors": ["Against 87 measured barriers on flat faces, mostly of metals, r²SCAN+rVV10's median error is 26% (0.08 eV), more often too high than too low, which misses our mark of 20%. Between cases that share an adatom or a substrate and differ by over 0.1 eV, it has the right order in 169 of 186 pairs, with a mean error of 47% of the mean difference. The measurements have errors too, and those of different laboratories sometimes differ severalfold. Only 9 of them aren't on metals (Ge(001), Si(001), TiO2(110), graphene), and there the median error is 31% (0.09 eV), or 26% in PBEsol.", "Against 26 measured adsorption energies of metal atoms, nearly all on metals, r²SCAN+rVV10's median error is 26% (0.53 eV; always guessing the measured median gives 15%), and it binds too strongly in 21. That misses our mark of 10%.", "A harder search from other starts, begun on another potential, was made for 19 random cases of this sort (4 slower ones, on the less symmetric faces above all, had not ended, and may do worse). It changed 1 of 18 barriers by over 0.03 eV (+0.12 eV), and 3 more had a value in only one of the searches. Rearranged structures are only met by chance, and it met one over 0.1 eV below the usual search's lowest in 4 of those cases. In one its lowest site was 0.1 eV (3%) lower.", "Thicker or wider slabs of this sort weren't tried with an adatom."], "meanings": "An adsorption energy is from the clean slab and the free atom, and is negative where the atom binds. A barrier for hopping is the highest saddle on the lowest route that was found from the adatom's lowest site to a copy of it, less that site's energy. A structure counts as rearranged, and not as a site, if an atom of the slab has left its place, or if the adatom lies over 2 Å below where it would touch the slab from above (by covalent radii). The capping F isn't counted in that height, so a site may lie between the caps or under them. At a site no such F has come off the slab.", "doubts": ["Some of these results are doubtful; see the notes after them."], "energies_eV": {"barrier for hopping, in the easiest direction": {"r²SCAN+rVV10": 0.148, "rev-vdW-DF2": 0.11, "PBEsol": 0.149, "HSE06": 0.205}, "adsorption energy": {"r²SCAN+rVV10": -2.209, "rev-vdW-DF2": -2.237, "PBEsol": -2.667, "HSE06+D3(BJ)": -2.09}}, "agreement_between_methods": ["The barrier for hopping spans 0.095 eV among these 4 methods, or 62% of their mean size.", "The adsorption energy spans 0.577 eV among these 4 methods, or 25% of their mean size.", "They agree on the sign of each energy that more than one of them gives."], "rates_per_second": {"about": "At 25, 100, 250 and 400 °C, for crossing one copy of that saddle from the site that its barrier counts from, by transition-state theory with no tunnelling or recrossing. Every method takes r²SCAN+rVV10's prefactors, which treat the adatom alone, on a held slab, as a quantum harmonic oscillator. The prefactors haven't been checked against measurements, and an error of 0.1 eV in a barrier changes a rate 49-fold at 25 °C and 5.6-fold at 400 °C.", "hopping, in the easiest direction": {"prefactor": "4.2e12, 4.2e12, 4.2e12, 4.2e12 (from vibrations of 3.5, 4.9 and 6.8 THz at the site, and 3.8 and 7.3 THz across the saddle)", "note": "The barrier is under 3 kT from 250 °C in rev-vdW-DF2, and from 400 °C in r²SCAN+rVV10 and PBEsol. The motion is then no longer by separate hops, and the rate is only a scale.", "r²SCAN+rVV10": "1.3e10, 4.2e10, 1.6e11, 3.3e11", "rev-vdW-DF2": "5.9e10, 1.4e11, 3.7e11, 6.3e11", "PBEsol": "1.3e10, 4.1e10, 1.5e11, 3.2e11", "HSE06": "1.5e9, 7.2e9, 4.5e10, 1.2e11", "fastest_over_slowest": "40, 19, 8.2, 5.1"}}, "routes_in_r²SCAN+rVV10": {"barrier for hopping, in the easiest direction": "Routes of this height span the whole plane. On the corrected potential one of them has 6 moves, of 0.8, 0.6, 0.9, 0.5, 0.9 and 0.6 Å, and advances by (1.9, -3.3) Å."}, "sites_and_saddles_in_r²SCAN+rVV10": {"lowest site": {"nearest_neighbours_A": "2 F at 2.11, 1 F at 2.15, 2 Si at 2.83, 1 Si at 3.03", "height_over_the_clean_slab's_outermost_atom_A": 0.16, "most_displaced_atom_of_the_slab": "F, by 0.54 Å", "adatom's_Hirshfeld_moment_muB": 3.3, "cell's_moment_muB": 3.0, "highest_filled_and_lowest_empty_level_at_the_sampled_k_points_from_the_vacuum_eV": {"HSE06+D3(BJ)": [-4.35, -4.2]}, "atoms_around_the_adatom_A": "V 0.00 0.00 0.00; F -1.44 1.53 -0.21; F 0.60 -2.01 -0.21; F 1.85 1.07 -0.23; Si -1.53 1.41 -1.92; Si 0.45 -2.03 -1.92; Si -1.47 -0.85 -2.50; Si 2.22 1.28 -1.89; Si 0.39 2.50 -2.64; Si 2.36 -0.91 -2.64; F -3.37 -1.94 -0.17"}, "saddle of the hop": {"energy_over_the_lowest_site_eV": 0.148, "nearest_neighbours_A": "2 F at 2.10, 1 F at 2.49, 1 Si at 2.63, 1 Si at 2.76, 1 Si at 2.77", "height_over_the_clean_slab's_outermost_atom_A": 0.15, "most_displaced_atom_of_the_slab": "F, by 0.33 Å", "adatom's_Hirshfeld_moment_muB": 3.45, "cell's_moment_muB": 4.72, "highest_filled_and_lowest_empty_level_at_the_sampled_k_points_from_the_vacuum_eV": {"HSE06+D3(BJ)": [-4.31, -4.2]}, "adatom's_rough_share_of_the_motion_along_the_path": 0.51, "atoms_around_the_adatom_A": "V 0.00 0.00 0.00; F 1.29 -1.65 -0.18; F -0.78 1.94 -0.18; F -2.16 -1.24 -0.15; Si -0.47 -0.27 -2.57; Si 1.42 -1.46 -1.87; Si -0.56 1.96 -1.87; Si -2.38 -1.37 -1.79; F 3.32 1.92 -0.12; Si 3.34 -0.30 -2.48; Si 1.40 3.05 -2.49; Si 3.30 1.91 -1.73"}, "other site 1": {"energy_over_the_lowest_site_eV": 0.0, "nearest_neighbours_A": "2 F at 2.11, 1 F at 2.14, 1 Si at 2.68, 1 Si at 2.93, 1 Si at 2.94, 1 Si at 3.11", "height_over_the_clean_slab's_outermost_atom_A": 0.23, "most_displaced_atom_of_the_slab": "F, by 0.37 Å", "adatom's_Hirshfeld_moment_muB": 3.27, "cell's_moment_muB": 3.0, "atoms_around_the_adatom_A": "V 0.00 0.00 0.00; F -0.45 2.04 -0.29; F 1.54 -1.41 -0.29; F -1.84 -1.07 -0.27; Si -0.18 -0.10 -2.67; Si 1.70 -1.31 -2.00; Si -0.28 2.13 -2.00; Si -2.10 -1.21 -1.95; F 3.51 2.03 -0.23"}, "other site 2": {"energy_over_the_lowest_site_eV": 0.034, "nearest_neighbours_A": "2 F at 2.10, 1 Si at 2.67, 1 Si at 2.68, 1 Si at 2.69", "height_over_the_clean_slab's_outermost_atom_A": 0.12, "most_displaced_atom_of_the_slab": "F, by 0.18 Å", "adatom's_Hirshfeld_moment_muB": 3.56, "cell's_moment_muB": 5.0, "highest_filled_and_lowest_empty_level_at_the_sampled_k_points_from_the_vacuum_eV": {"r²SCAN+rVV10": [-4.73, -4.57]}, "atoms_around_the_adatom_A": "V 0.00 0.00 0.00; F 1.01 -1.84 -0.12; F -1.08 1.80 -0.12; Si -1.01 -0.58 -2.40; Si -1.03 1.68 -1.82; Si 0.94 -1.73 -1.83; F 2.79 1.61 -0.11; F -2.98 -1.72 -0.11; Si 2.79 1.61 -1.73; Si -2.95 -1.70 -1.73; Si 0.91 2.76 -2.51; Si 2.84 -0.59 -2.51"}}, "in_the_other_searches": {"rev-vdW-DF2": {"lowest site": {"nearest_neighbours_A": "2 F at 2.10, 1 Si at 2.67, 2 Si at 2.69", "size_of_the_adatom's_moment_muB": 3.51}, "saddle of the easiest hop": {"nearest_neighbours_A": "2 F at 2.10, 1 F at 2.40, 1 Si at 2.63, 2 Si at 2.78", "size_of_the_adatom's_moment_muB": 3.31}}}, "clean_surface": {"band_edges_on_a_Γ_centred_3x3_mesh_from_the_vacuum_eV": {"r²SCAN+rVV10": [-6.69, -5.53], "HSE06+D3(BJ)": [-7.07, -5.48]}, "the_same_at_the_k_points_of_the_adatom's_runs,_which_can_miss_the_edges": {"r²SCAN+rVV10": [-6.69, -5.53], "HSE06+D3(BJ)": [-7.07, -5.47]}}, "free_atom": {"moment_muB": {"r²SCAN+rVV10": 5.0, "rev-vdW-DF2": 5.0, "PBEsol": 5.0, "HSE06+D3(BJ)": 5.0}, "has_fractional_occupations_in": ["rev-vdW-DF2", "PBEsol"], "note": "Each is that method's lowest state, while the real atom has 3 unpaired electrons (by ASE's table)."}, "notes_on_the_results": {"doubts": ["In r²SCAN+rVV10 the saddle of the hop has partly filled or nearly touching levels, so the energy and moment there may depend on the cell and the k-mesh, and no polaron was sought.", "For the lowest site and saddle of the hop, the program warned in HSE06+D3(BJ) that the gap may close between the k-points.", "In r²SCAN+rVV10 the spin differs between a site and its saddle. The barrier assumes that it changes freely, and a crossing of the two states elsewhere on the path could lie higher."]}, "run_times": ["r²SCAN+rVV10 relaxation of a clean slab (72 atoms): 74 s on 16 vCPUs (AMD EPYC).", "search for sites and paths on the learned potential PET-OMat-S v1.0.0 (73 atoms): 71 s on 8 vCPUs (Intel Xeon).", "r²SCAN+rVV10 single points that steer the search in the DFT code, 13 runs (73 atoms): 14 to 25 s each on one H100.", "search for sites and paths on the learned potential PET-OMat-S v1.0.0, corrected to the DFT points so far, 8 runs (73 atoms): 90 to 225 s each on 8 vCPUs (AMD EPYC, Intel Xeon).", "r²SCAN+rVV10 points that settle a minimum, and its search for lower states, in the DFT code, 3 runs (73 atoms): 34 to 44 s each on one H100.", "r²SCAN+rVV10 points that settle a saddle, and its search for lower states, in the DFT code, 5 runs (73 atoms): 35 to 209 s each on one H100.", "search for sites between the caps, on the learned potential PET-OMat-S v1.0.0 (73 atoms): 56 s on 16 vCPUs (AMD EPYC).", "search for sites between the caps, on the learned potential PET-MAD-S v1.6.0 (73 atoms): 69 s on 16 vCPUs (AMD EPYC).", "r²SCAN+rVV10 single point of a clean slab, with the search for lower states, in the DFT code (72 atoms): 52 s on 16 vCPUs (AMD EPYC).", "r²SCAN+rVV10 states of a free atom in the DFT code (1 atoms): 83 s on 8 vCPUs (AMD EPYC).", "r²SCAN+rVV10 single point of a clean slab, for its band edges, in the DFT code (72 atoms): 9 s on one H200.", "r²SCAN+rVV10 single points for the adatom's vibrations in the DFT code, 2 runs (73 atoms): 29 to 31 s each on one H100.", "rev-vdW-DF2 relaxation of a clean slab, 2 runs (72 atoms): 16 to 64 s each on 16 vCPUs (AMD EPYC).", "rev-vdW-DF2 single point of a clean slab, with the search for lower states, in the DFT code (72 atoms): 41 s on 16 vCPUs (AMD EPYC).", "rev-vdW-DF2 states of a free atom in the DFT code (1 atoms): 82 s on 8 vCPUs (AMD EPYC).", "rev-vdW-DF2 points that settle a saddle, and its search for lower states, in the DFT code, 5 runs (73 atoms): 40 to 76 s each on one H100.", "rev-vdW-DF2 points that settle a minimum, and its search for lower states, in the DFT code, 3 runs (73 atoms): 26 to 37 s each on one H100.", "rev-vdW-DF2 single points that steer the search in the DFT code (73 atoms): 17 s on one H100.", "PBEsol relaxation of a clean slab, 2 runs (72 atoms): 12 to 57 s each on 16 vCPUs (AMD EPYC).", "PBEsol single point of a clean slab, with the search for lower states, in the DFT code (72 atoms): 44 s on 16 vCPUs (AMD EPYC).", "PBEsol states of a free atom in the DFT code (1 atoms): 27 s on 8 vCPUs (AMD EPYC).", "PBEsol points that settle a saddle, and its search for lower states, in the DFT code, 3 runs (73 atoms): 32 to 47 s each on one H100.", "PBEsol points that settle a minimum, and its search for lower states, in the DFT code, 4 runs (73 atoms): 30 to 97 s each on one H100.", "HSE06+D3(BJ) single point of a clean slab, with the search for lower states, in the DFT code (72 atoms): 25 s on one H200.", "HSE06+D3(BJ) states of a free atom in the DFT code (1 atoms): 191 s on 8 vCPUs (Intel Xeon).", "HSE06+D3(BJ) single point of a clean slab, for its band edges, in the DFT code (72 atoms): 13 s on one H200.", "HSE06+D3(BJ) single points, with the search for lower states, in the DFT code (73 atoms): 69 s on one H100."]}